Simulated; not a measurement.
{"formula": "Y7Ir2Te2", "space_group": "Imm2", "property": "Bader charges", "method": {"name": "r²SCAN, with Bader's analysis of the density", "program": "our DFT code", "known_error": "In our tests on over 100 crystals, our DFT code's and VASP's mean charges of an element differed by 0.01 e in the median, and by about 0.3 e at most, in perchlorates, where our DFT code's match a calculation with all the electrons."}, "notes": ["Sites are numbered by element in the order of the structure's list, and are given only where an element's atoms differ by 0.05 e or more.", "A Bader charge is not an oxidation state: in a salt it's usually smaller, and in an alloy it also counts how the atoms share the space.", "Our own script averages the atoms' charges, and gives any maximum of the density on a bond between two like atoms of a non-metal or metalloid to those atoms.", "Electrons between the atoms, as in an electride, count as an atom's unless the density has a maximum there.", "The values leave out spin–orbit coupling."], "values": {"mean_charges_e": {"Y": 1.38, "Ir": -3.17, "Te": -1.65}, "charges_of_unlike_sites_e": {"Y1": 1.09, "Y2": 1.52, "Y3": 1.37, "Y4": 1.39, "Te1": -1.6, "Te2": -1.7}, "mean_basin_volumes_Å3": {"Y": 19.4, "Ir": 40.9, "Te": 40.0}}, "structure": {"cell": {"a": 3.969, "b": 15.741, "c": 9.519}, "sites": [["Y", "2a", 0, 0, 0], ["Y", "4d", 0, 0.1305, 0.4135], ["Y", "4d", 0, 0.3141, 0.6241], ["Y", "4d", 0, 0.3547, 0.2677], ["Ir", "4d", 0, 0.2392, 0.9247], ["Te", "2a", 0, 0, 0.6615], ["Te", "2b", 0, 0.5, 0.759]], "relaxed_in": "r²SCAN", "starting_structure": "a calculated one, made by putting other elements into a structure from the Materials Project or the Crystallography Open Database and relaxing it with the learned potential PET-OMat"}, "ground_state": {"method": "r²SCAN", "program": "our DFT code", "energy_above_hull_meV_per_atom": 0, "magnetic_order": "none"}, "run_times": {"this_property": ["Our DFT code, r²SCAN single point with Bader charges (11 atoms, 320 k-points): 18 s on 16 vCPUs (AMD EPYC)."]}}